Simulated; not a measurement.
{"formula": "Dy3InC", "space_group": "Pm-3m", "property": "optical response and colour of a metal", "method": {"name": "r²SCAN", "program": "our DFT code", "known_error": "In our tests on 21 metals, its reflectance near 633 nm missed the measured one by 4 percentage points in the median, but by 19 to 28 in copper, TiN and AuAl₂, and in an earlier test by 38 in VN."}, "notes": ["The spectrum is that of independent particles, without local fields or spin–orbit coupling. The free electrons' damping isn't calculated, but taken as 0.1 eV. The transitions between bands are smeared by 0.1 eV, and their lifetimes, which would smooth peaks and dips, are left out.", "A reflectance is a flat surface's at normal incidence, and the colour is that of its mirror reflection in daylight. They and ε are means over polarisations. The film is free-standing and has that mean ε, and the sunlight is AM1.5G. The sphere is far smaller than the wavelength, and a value for a range is a mean over photon energy.", "The 4f electrons of Dy are held in the core, so every transition from or to them is missing.", "The remaining notes are on the crystal's structure and ground state.", "Dy is calculated as trivalent, with its 4f electrons held in the core, so their moment and levels are left out. Its PAW file is pslibrary's, regenerated with an added f projector that was set by agreement with VASP."], "caution": "Some of these results are doubtful; see the notes after them.", "structure": {"cell": {"a": 4.904}, "sites": [["Dy", "3c", 0, 0.5, 0.5], ["In", "1a", 0, 0, 0], ["C", "1b", 0.5, 0.5, 0.5]], "relaxed_in": "r²SCAN", "starting_structure": "a calculated one from the Materials Project"}, "values": {"unscreened_plasma_energy_of_free_electrons_eV": null, "lowest_plasmon_eV": null, "interband_onset_eV": null, "reflectance_percent": {"450 nm": 48, "550 nm": 45, "633 nm": 45, "650 nm": 45}, "permittivity_at_633_nm": {"ε1": 11, "ε2": 16}, "interband_ε2": {"0.5 eV": 26, "0.75 eV": 19, "1 eV": 16, "1.25 eV": 15, "1.5 eV": 15, "2 eV": 16, "3 eV": 16, "5 eV": 6.5}, "colour_CIELAB": {"L*": 73, "a*": 1, "b*": -4, "C*": 4}, "sunlight_absorbed_by_an_opaque_piece_percent": 54, "daylight_through_a_10_nm_film_percent": 26, "absorption_of_a_small_sphere_in_water_um2_per_um3": {"400 to 700 nm": 11, "700 to 1350 nm": 4.6}, "mean_interband_ε2_from_800_to_2500_nm": 17}, "ground_state": {"method": "r²SCAN", "program": "our DFT code", "energy_above_hull_meV_per_atom": 0, "magnetic_order_without_4f_moments": "none"}, "notes_on_the_results": {"notes": ["In this method it is a semimetal, whose few free carriers depend on how the Fermi level is smeared. Their plasma energy comes out about 0.8 eV, which is too rough to count as a value, and the plasmon gets none either.", "Up to 8 eV, the mean ε₂ of the transitions between bands has local peaks of 23 at 2.8 eV, 10 at 4.7 eV and 4.5 at 6.6 eV. It is already over 1 at 0.3 eV, the lowest energy that is looked at, so no onset is given.", "Between 0.5 and 5 eV, a small sphere of it in water absorbs with its most prominent peak at 4.20 eV, where its cross-section for each volume is 53 μm² per μm³ and ε is −1.1 + 7.7i. By 5 eV that cross-section has risen further, to 79. The sphere's plasmon needs ε₁ near −3.5 and a small ε₂.", "The remaining notes are on the crystal's structure and ground state.", "The ground state's bands, in r²SCAN, touch or overlap only slightly, and that functional can close a real gap."]}, "run_times": {"this_property": ["Our DFT code, r²SCAN single point with independent-particle optics (5 atoms, 500 k-points, 49 empty bands): 2.8 min on 4 vCPUs (AMD EPYC)."]}}